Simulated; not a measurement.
{"formula": "AgGaTeS", "space_group": "Cc", "property": "band gap under pressure", "method": {"name": "r²SCAN+rVV10, from cells of slightly less and more volume with the shape and atoms relaxed, at 0 K", "program": "dft", "known_error": "In our tests of r²SCAN on nine mostly stiff crystals without moments, the gap's dE/d ln V was on average 1.0 eV from the measured one and its dE/dP 7 meV per GPa, though a soft crystal's error per GPa can be many times that."}, "notes": ["The slopes leave out spin–orbit coupling, which can change them.", "The remaining notes are on the crystal's structure and ground state.", "r²SCAN+rVV10 puts Cu's and Ag's filled d levels too high, so such a compound's gap is typically 0.6 to 1.1 eV too narrow, and can close."], "values": {"gap_slope_with_pressure_meV_per_GPa": 62.7, "gap_slope_with_log_volume_eV": -3.62, "least_direct_gap_slope_with_log_volume_eV": -3.62, "hydrostatic_bulk_modulus_GPa": 57.8}, "structure": {"cell": {"a": 8.519, "b": 8.545, "c": 6.87, "beta": 125.84}, "sites": [["Ag", "4a", 0, 0.152, 0], ["Ga", "4a", 0.0377, 0.3894, 0.5004], ["Te", "4a", 0.1611, 0.1314, 0.7473], ["S", "4a", 0.1377, 0.3969, 0.253]], "relaxed_in": "r²SCAN+rVV10", "starting_structure": "a calculated one, made by putting other elements into a structure from the Materials Project or the Crystallography Open Database and relaxing it with the learned potential PET-OMat"}, "ground_state": {"method": "r²SCAN+rVV10", "program": "dft", "energy_above_hull_meV_per_atom": 27, "band_gap_eV": 1.09, "band_gap_with_spin_orbit_eV": 1.04, "magnetic_order": "none"}, "notes_on_the_results": {"notes": ["With 2% less and more volume (steps of 0.02 in ln V), and the shape and atoms relaxed, the pressure changes by +1.20 and −1.11 GPa, which is a bulk modulus of 57.8 GPa. Each 1% of volume changes a by 0.33%, b by 0.26% and c by 0.34%, and the angles too.", "The r²SCAN+rVV10 gap changes by +75 meV when squeezed and by −70 meV when stretched, so dE/d ln V is −3.62 eV and dE/dP is 62.7 meV per GPa.", "The gap stays direct, so the least direct gap has nearly the same slope."]}, "run_times": {"this_property": ["r²SCAN+rVV10 relaxation in a fixed cell, 9 runs (8 atoms, 200 k-points): from 10 s (1 step) to 32 s (5 steps) on 16 vCPUs (AMD EPYC), summing to 3.4 min.", "r²SCAN+rVV10 single point with band energies, 3 runs (8 atoms, 48 k-points, bands at 59 k-points): 21 to 24 s each on 4 vCPUs (AMD EPYC), summing to 68 s.", "Together these used 59 vCPU-minutes."]}}